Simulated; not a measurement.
{"subject": "Diffusion of one Fe adatom at an A step (with a square microfacet) of Re(0001)", "series": ["Adatoms at an A step (with a square microfacet) of Re(0001), in which the adatom changes", "Fe adatoms at an A step (with a square microfacet) of metals' close-packed faces, in which the substrate's metal changes"], "substrate": "The cell has Re₁₀₈ and one adatom, in 8.25 × 19.58 Å at 90°, and is 24.9 Å high. It was cut from the hcp crystal (a = 2.752 Å in r²SCAN+rVV10, and r²SCAN+rVV10's c/a of 1.618), with close-packed rows along x, and its lowest 54 atoms are held. The slab is the vicinal (1 0 -1 8) face, whose straight steps have no kinks and lie only four or five rows apart. The clean slab was relaxed in each semilocal method, also from one random shake, which found nothing lower by over 0.02 eV. No other reconstruction was tried, whatever the real face does.", "method": {"r²SCAN+rVV10": "Plane-wave PAW in the DFT code, with a cutoff of 510 eV (the middle of a smooth one), 4 × 2 k-points shifted off Γ, Gaussian smearing of 0.15 eV extrapolated to zero, and a dipole correction. Spin is collinear, with a free moment. Each site and saddle is converged to 0.03 eV/Å on DFT's own forces, and each saddle's DFT curvature along its path is negative or nearly zero, unless a doubt says otherwise. Forces had an SCF tolerance of 1e-6 eV an atom, which is looser than the default. Each energy had the default, and the program's search for lower electronic states.", "PBEsol": "Converged in the same way at its own lattice constant (-0.0%), with a cutoff of 420 eV. Its points began at r²SCAN+rVV10's, and it had no search of its own for other sites or paths.", "RPBE": "Converged in the same way at its own lattice constant (+1.2%), with a cutoff of 420 eV. Its points began at r²SCAN+rVV10's, and it had no search of its own for other sites or paths.", "search": "The learned potential PET-OMat-S v1.0.0, corrected to this case's 53 r²SCAN+rVV10 points, proposed the structures. From 18 unlike places it found 8 sites and traced 7 paths between sites, and 3 exchanges with one surface atom, of which DFT followed the lowest if it came within about 0.6 eV of the hops. Every energy here is DFT's, but which sites a saddle joins, and the stability of each point in other directions, rest on that corrected potential.", "left_out": "The energies have no zero-point or thermal part, and no spin–orbit coupling. The cell is neutral, and the surface has no defects but those named."}, "known_errors": ["Against 5 measured barriers along steps, r²SCAN+rVV10's median error is 35% (0.27 eV), and against 10 measured Ehrlich–Schwoebel barriers it is 0.15 eV (120% of their mean size), with 0.68 eV the worst. PBEsol's are 39% and 136%, and RPBE's 30% and 98%. Always guessing the median measured value would err by 18% and 0.05 eV (44%), so both miss our marks. It was noticed afterwards that one measured descent probably counts from a trap at the step's brink. Counted so, r²SCAN+rVV10's median error falls to 0.10 eV (85%), which still misses. Real steps have kinks, at which descent can be easier. On flat faces, mostly of metals, r²SCAN+rVV10's barriers have a median error of 26% against 87 measurements, which misses our mark of 20%.", "Against 26 measured adsorption energies of metal atoms, nearly all on metals, r²SCAN+rVV10's median error is 26% (0.53 eV; always guessing the measured median gives 15%), and it binds too strongly in 21. That misses our mark of 10%.", "A harder search from other starts, begun on another potential, was made for 7 random cases of this sort (1 slower one had not ended, and may do worse). It changed none of 27 barriers by over 0.03 eV, and 1 more had a value in only one of the searches. Rearranged structures are only met by chance, and it met one over 0.1 eV below the usual search's lowest in none of those cases.", "In 4 random cases at steps, one more layer with a finer k-mesh and more vacuum changed barriers by a mean of 0.02 eV (4% of their mean size) and at most 0.05 eV, and adsorption energies by a mean of 0.01 eV (1% or less of their mean size) and at most 0.01 eV. It changed one case's Ehrlich–Schwoebel barriers by more, from +0.09 to -0.06 eV by a hop, and from -0.07 to -0.16 by exchange. Wider terraces weren't tried. "], "meanings": "An adsorption energy is from the clean slab and the free atom, and is negative where the atom binds. The terrace's hop runs along the step, between the first and second rows behind the edge's own. A barrier for descending counts from the lowest site at the brink, or from the terrace's if the brink has none. An Ehrlich–Schwoebel barrier is the descent's saddle less that of the terrace's hop. In an exchange the adatom takes the place of an atom of the edge, and pushes it out to the step's foot. Exchange on the terrace and along the foot isn't covered, though on some (100) faces it is the terrace's easier move.", "energies_eV": {"barrier for hopping on the terrace": {"r²SCAN+rVV10": 0.246, "RPBE": 0.266}, "barrier for hopping along the step's foot": {"r²SCAN+rVV10": 0.637, "PBEsol": 0.843, "RPBE": 0.696}, "barrier for descending by exchange": {"r²SCAN+rVV10": 0.658, "PBEsol": 0.695, "RPBE": 0.713}, "Ehrlich–Schwoebel barrier, by exchange": {"r²SCAN+rVV10": 0.603, "PBEsol": 0.469, "RPBE": 0.573}, "energy at the step's foot, from the terrace": {"r²SCAN+rVV10": -0.832, "PBEsol": -0.949, "RPBE": -0.769}, "adsorption energy at the step's foot": {"r²SCAN+rVV10": -5.125, "PBEsol": -5.845, "RPBE": -4.542}}, "not_found": ["r²SCAN+rVV10 has no barrier for descending by a hop, as it didn't converge on a saddle at the top of the path."], "agreement_between_methods": ["The barrier for hopping along the step's foot spans 0.206 eV among these 3 methods, or 28% of their mean size.", "The adsorption energy at the step's foot spans 1.303 eV among these 3 methods, or 25% of their mean size.", "They agree on the sign of each energy that more than one of them gives."], "rates_per_second": {"about": "At 25, 100, 250 and 400 °C, for crossing one copy of that saddle from the site that its barrier counts from, by transition-state theory with no tunnelling or recrossing. Every method takes r²SCAN+rVV10's prefactors, which treat the adatom alone, on a held slab, as a quantum harmonic oscillator. The prefactors haven't been checked against measurements, and an error of 0.1 eV in a barrier changes a rate 49-fold at 25 °C and 5.6-fold at 400 °C.", "hopping on the terrace": {"prefactor": "2.8e12, 2.8e12, 2.8e12, 2.8e12 (from vibrations of 3.4, 3.8 and 6.7 THz at the site, and 4.6 and 6.8 THz across the saddle)", "r²SCAN+rVV10": "1.9e8, 1.3e9, 1.2e10, 4.0e10", "PBEsol": "6.1e6, 8.4e7, 1.7e9, 8.7e9", "RPBE": "8.9e7, 7.1e8, 7.6e9, 2.8e10", "fastest_over_slowest": "32, 16, 7.2, 4.6"}, "hopping along the step's foot": {"prefactor": "4.7e12, 4.7e12, 4.6e12, 4.6e12 (from vibrations of 4.0, 4.1 and 6.2 THz at the site, and 3.3 and 6.9 THz across the saddle)", "r²SCAN+rVV10": "8.0e1, 1.2e4, 3.4e6, 7.9e7", "PBEsol": "2.6e-2, 1.9e1, 3.5e4, 2.3e6", "RPBE": "8.0e0, 1.9e3, 9.1e5, 2.8e7", "fastest_over_slowest": "3.0e3, 6.1e2, 96, 35"}, "descending by exchange": {"prefactor": "2.8e12, 2.8e12, 2.8e12, 2.8e12 (assumed to be that for hopping on the terrace, so these rates may be tenfold off or more)", "r²SCAN+rVV10": "2.1e1, 3.6e3, 1.3e6, 3.3e7", "PBEsol": "5.0e0, 1.1e3, 5.6e5, 1.7e7", "RPBE": "2.5e0, 6.6e2, 3.8e5, 1.3e7", "fastest_over_slowest": "8.5, 5.5, 3.4, 2.6"}}, "sites_and_saddles_in_r²SCAN+rVV10": {"terrace site": {"nearest_neighbours_A": "1 Re at 2.46, 2 Re at 2.47", "distance_beyond_the_edge's_row_A": -3.14, "height_over_the_edge's_row_A": 1.98, "most_displaced_atom_of_the_slab": "Re, by 0.07 Å", "adatom's_Bader_charge_e": 0.22, "adatom's_Hirshfeld_moment_muB": 3.11, "cell's_moment_muB": 2.67, "change_in_the_work_function_eV": -0.27, "atoms_around_the_adatom_A": "Fe 0.00 0.00 0.00; Re 0.00 -1.17 -2.16; Re -1.41 1.22 -1.63; Re 1.41 1.22 -1.63; Re -2.75 -1.10 -2.18; Re 2.75 -1.10 -2.18; Re 0.00 3.50 -1.22; Re 0.00 0.88 -3.84"}, "saddle on the terrace": {"energy_over_the_terrace_site_eV": 0.246, "nearest_neighbours_A": "1 Re at 2.40, 1 Re at 2.41", "distance_beyond_the_edge's_row_A": -3.55, "height_over_the_edge's_row_A": 2.02, "most_displaced_atom_of_the_slab": "Re, by 0.10 Å", "adatom's_Bader_charge_e": 0.25, "adatom's_Hirshfeld_moment_muB": 3.18, "cell's_moment_muB": 2.88, "change_in_the_work_function_eV": -0.28, "adatom's_rough_share_of_the_motion_along_the_path": 0.96, "atoms_around_the_adatom_A": "Fe 0.00 0.00 0.00; Re 0.61 1.69 -1.59; Re -0.84 -0.77 -2.13; Re 1.92 -0.70 -2.05; Re -2.15 1.58 -1.58; Re 3.34 1.60 -1.64; Re -0.80 1.29 -3.80; Re 0.57 -3.03 -2.70; Re -0.79 3.93 -1.17"}, "site at the brink": {"energy_over_the_terrace_site_eV": 0.191, "nearest_neighbours_A": "3 Re at 2.46", "distance_beyond_the_edge's_row_A": -0.72, "height_over_the_edge's_row_A": 1.9, "most_displaced_atom_of_the_slab": "Re, by 0.10 Å", "adatom's_Bader_charge_e": 0.16, "adatom's_Hirshfeld_moment_muB": 3.09, "cell's_moment_muB": 2.96, "change_in_the_work_function_eV": -0.18, "atoms_around_the_adatom_A": "Fe 0.00 0.00 0.00; Re 0.00 -1.23 -2.13; Re 1.46 1.13 -1.63; Re -1.46 1.13 -1.63; Re 2.74 -1.16 -2.15; Re -2.74 -1.16 -2.15; Re 0.00 0.82 -3.80"}, "saddle of the descent by exchange": {"energy_over_the_terrace_site_eV": 0.849, "nearest_neighbours_A": "1 Re at 2.43, 1 Re at 2.48, 1 Re at 2.54, 1 Re at 2.63", "distance_beyond_the_edge's_row_A": -0.6, "height_over_the_edge's_row_A": 1.1, "most_displaced_atom_of_the_slab": "Re, by 1.55 Å, with its neighbours 1 Re at 2.43, 1 Fe at 2.43, 1 Re at 2.44, 1 Re at 2.58, 1 Re at 2.63 Å", "adatom's_Bader_charge_e": 0.15, "adatom's_Hirshfeld_moment_muB": 3.06, "cell's_moment_muB": 2.79, "change_in_the_work_function_eV": 0.01, "adatom's_rough_share_of_the_motion_along_the_path": 0.37, "atoms_around_the_adatom_A": "Fe 0.00 0.00 0.00; Re 1.16 1.96 -0.86; Re -1.30 -1.61 -1.36; Re 1.54 -1.50 -1.36; Re -2.34 0.78 -0.91; Re -1.23 0.51 -3.08; Re 1.49 0.53 -2.99; Re 3.28 0.74 -0.88; Re 0.14 -1.77 -3.60; Re -0.08 2.99 -2.67"}, "site at the step's foot": {"energy_over_the_terrace_site_eV": -0.832, "nearest_neighbours_A": "2 Re at 2.48, 2 Re at 2.56, 1 Re at 2.85", "distance_beyond_the_edge's_row_A": 2.11, "height_over_the_edge's_row_A": 0.01, "most_displaced_atom_of_the_slab": "Re, by 0.07 Å", "adatom's_Bader_charge_e": 0.24, "adatom's_Hirshfeld_moment_muB": 2.94, "cell's_moment_muB": 2.2, "change_in_the_work_function_eV": -0.05, "atoms_around_the_adatom_A": "Fe 0.00 0.00 0.00; Re -1.43 0.00 -2.03; Re 1.43 0.00 -2.03; Re -1.40 -2.10 -0.45; Re 1.40 -2.10 -0.45; Re 0.00 2.33 -1.64; Re 0.00 -2.34 -2.64; Re -2.74 2.33 -1.68; Re 2.74 2.33 -1.68"}, "saddle along the step's foot": {"energy_over_the_terrace_site_eV": -0.196, "nearest_neighbours_A": "1 Re at 2.38, 1 Re at 2.70, 1 Re at 2.71, 1 Re at 2.72", "distance_beyond_the_edge's_row_A": 2.77, "height_over_the_edge's_row_A": -0.08, "most_displaced_atom_of_the_slab": "Re, by 0.17 Å", "adatom's_Bader_charge_e": 0.32, "adatom's_Hirshfeld_moment_muB": 3.18, "cell's_moment_muB": 3.17, "change_in_the_work_function_eV": -0.13, "adatom's_rough_share_of_the_motion_along_the_path": 0.93, "atoms_around_the_adatom_A": "Fe 0.00 0.00 0.00; Re 0.01 -0.67 -2.28; Re 0.01 -2.65 -0.55; Re -1.37 1.65 -1.66; Re 1.38 1.65 -1.66; Re -2.76 -0.64 -2.08; Re 2.77 -0.64 -2.08; Re -2.73 -2.71 -0.54; Re 2.74 -2.71 -0.54; Re 0.01 3.94 -1.19"}}, "clean_surface": {"work_function_eV": {"r²SCAN+rVV10": 4.76, "PBEsol": 4.76, "RPBE": 4.5}}, "free_atom": {"moment_muB": {"r²SCAN+rVV10": 4.0, "PBEsol": 4.0, "RPBE": 4.0}}, "run_times": ["r²SCAN+rVV10 relaxation of a bulk metal in the DFT code (2 atoms): 15 s on 8 vCPUs (AMD EPYC).", "r²SCAN+rVV10 relaxation of a clean slab (108 atoms): 1,430 s on 16 vCPUs (Intel Xeon).", "search for sites and paths on the learned potential PET-OMat-S v1.0.0 (109 atoms): 237 s on 8 vCPUs (AMD EPYC).", "r²SCAN+rVV10 single points that steer the search in the DFT code, 7 runs (109 atoms): 17 to 31 s each on one H100.", "search for sites and paths on the learned potential PET-OMat-S v1.0.0, corrected to the DFT points so far, 4 runs (109 atoms): 233 to 302 s each on 8 vCPUs (AMD EPYC, Intel Xeon).", "r²SCAN+rVV10 points that settle a minimum, and its search for lower states, in the DFT code, 3 runs (109 atoms): 67 to 88 s each on one H100.", "r²SCAN+rVV10 points that settle a saddle, and its search for lower states, in the DFT code, 5 runs (109 atoms): 74 to 133 s each on one H100.", "r²SCAN+rVV10 single point of a clean slab, with the search for lower states, in the DFT code (108 atoms): 1,599 s on 16 vCPUs (AMD EPYC).", "r²SCAN+rVV10 states of a free atom in the DFT code (1 atoms): 74 s on 8 vCPUs (AMD EPYC).", "r²SCAN+rVV10 single points for the adatom's vibrations in the DFT code, 4 runs (109 atoms): 65 to 70 s each on one H100.", "PBEsol relaxation of a bulk metal in the DFT code (2 atoms): 9 s on 8 vCPUs (AMD EPYC).", "PBEsol relaxation of a clean slab, 2 runs (108 atoms): 100 to 880 s each on 16 vCPUs (Intel Xeon 6975P-C).", "PBEsol single point of a clean slab, with the search for lower states, in the DFT code (108 atoms): 758 s on 16 vCPUs (Intel Xeon).", "PBEsol states of a free atom in the DFT code (1 atoms): 20 s on 8 vCPUs (AMD EPYC).", "PBEsol points that settle a minimum, and its search for lower states, in the DFT code, 3 runs (109 atoms): 44 to 48 s each on one H100.", "PBEsol points that settle a saddle, and its search for lower states, in the DFT code, 3 runs (109 atoms): 58 to 67 s each on one H100.", "RPBE relaxation of a bulk metal in the DFT code (2 atoms): 8 s on 8 vCPUs (AMD EPYC).", "RPBE relaxation of a clean slab, 2 runs (108 atoms): 94 to 1,008 s each on 16 vCPUs (Intel Xeon, Intel Xeon 6975P-C).", "RPBE single point of a clean slab, with the search for lower states, in the DFT code (108 atoms): 627 s on 16 vCPUs (Intel Xeon).", "RPBE states of a free atom in the DFT code (1 atoms): 76 s on 8 vCPUs (AMD EPYC).", "RPBE points that settle a minimum, and its search for lower states, in the DFT code, 3 runs (109 atoms): 41 to 52 s each on one H100.", "RPBE points that settle a saddle, and its search for lower states, in the DFT code, 3 runs (109 atoms): 47 to 58 s each on one H100."]}